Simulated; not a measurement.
{"formula": "Ti3Ta4W2", "space_group": "P-1", "property": "plasma frequency and Fermi velocity", "method": {"name": "r²SCAN", "program": "The DFT code and BoltzTraP2 26.3.1", "known_error": "In our tests on 28 metals, its plasma frequencies missed the measured ones by 13% in the median and were mostly too high, most of all in the magnets Fe and FeSn, at 1.7 and 2.6 times the measured."}, "notes": ["The sums over the Fermi surface are at 300 K, without spin–orbit coupling. The plasma frequency is Drude's, unscreened. All electrons are taken to have one mean free path λ, which isn't calculated. Correlations that make electrons heavier are left out.", "These are the figures of the magnetic order that is given, and can change much with that order.", "The remaining notes are on the crystal's structure and ground state.", "r²SCAN can give a metal moments that are too large, or that the real one lacks, and can choose the wrong order."], "caution": "Some of these results are doubtful; see the notes after them.", "values": {"plasma_frequency_eV": 3.38, "rms_fermi_velocity_1e5_m_per_s": 2.61, "resistivity_times_mean_free_path_1e-16_ohm_m2": 12.5, "lowest_plasma_frequency_eV": 3.07, "highest_plasma_frequency_eV": 3.74, "resistivity_times_mean_free_path_along_best_axis_1e-16_ohm_m2": 10.5, "resistivity_times_mean_free_path_along_worst_axis_1e-16_ohm_m2": 14.8, "spin_polarisation_of_current_percent": 14}, "structure": {"cell": {"a": 5.64, "b": 7.073, "c": 8.427, "alpha": 97.74, "beta": 109.63, "gamma": 97.24}, "sites": [["Ti", "2i", 0.0749, 0.3358, 0.0515], ["Ti", "2i", 0.0929, 0.3196, 0.7287], ["Ti", "2i", 0.2543, 0.99, 0.5152], ["Ta", "2i", 0.0819, 0.3343, 0.3904], ["Ta", "2i", 0.2567, 0.0044, 0.1691], ["Ta", "2i", 0.4162, 0.6608, 0.286], ["Ta", "2i", 0.4222, 0.6748, 0.944], ["W", "2i", 0.2428, 0.9966, 0.8353], ["W", "2i", 0.4166, 0.6643, 0.6126]], "relaxed_in": "r²SCAN", "starting_structure": "a calculated one from the Alexandria database"}, "ground_state": {"method": "r²SCAN", "program": "dft", "energy_above_hull_meV_per_atom": 48, "magnetic_order": "ferromagnetic", "kind_of_order_is_decided_in_this_method": false}, "notes_on_the_results": {"notes": ["The plasma frequency is 3.74 eV at 6° from [1−1−1], 3.31 at 18° from [110] and 3.07 at 7° from [1−11], with a root mean square of 3.38.", "The resistivity times λ is 10.5 × 10⁻¹⁶ Ω m² at 3° from [1−1−1], 12.9 at 11° from [110] and 14.8 at 15° from [1−11], with a harmonic mean of 12.5.", "The mean plasma frequency is 2.55 eV for the majority spin and 2.22 eV for the minority spin, which add in squares. In these sums the two spins have 0.57 and 0.52 states per eV and atom, with root-mean-square velocities of 2.73 and 2.48 × 10⁵ m/s. With one relaxation time, the current's spin polarisation is 14%, in favour of the majority spin.", "These figures aren't quite converged: between the two densest k-meshes that were used, the lowest, the middle and the highest plasma frequency differ by 0.16, 0.14 and 0.21 eV, and their root mean square by 5%.", "A check of the slopes at some points suggests that the interpolation makes the plasma frequency about 4% too low.", "The remaining notes are on the crystal's structure and ground state.", "The magnetic order is undecided, since the lowest states are too close to rank with confidence."]}, "run_times": {"this_property": ["r²SCAN single point with band energies, 37 runs (18 atoms, 384 k-points, spin-polarised): from 1.8 min (bands at 411 k-points) to 7.7 min (bands at 320 k-points) on 16 vCPUs, summing to 2.5 h.", "BoltzTraP2, band interpolation and Boltzmann transport, 4 runs (18 atoms): from 5 s (31 bands, 122 irreducible k-points) to 83 s (32 bands, 3,060 irreducible k-points) on 4 vCPUs (AMD EPYC), summing to 1.7 min.", "BoltzTraP2, band interpolation and Boltzmann transport (18 atoms, 32 bands, 8,230 irreducible k-points): 2.7 min on 32 vCPUs (Intel Xeon).", "Together these used 41 vCPU-hours."]}}